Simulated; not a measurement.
{"formula": "ScNiAs", "space_group": "F-43m", "property": "band gap", "method": {"name": "HSE06, without phonons or spin–orbit coupling, but for the values that name the coupling", "program": "dft", "known_error": "In our tests on eight compounds of Cr, Fe, Co or Ni without moments, HSE06's gap was always wider than the measured one, by 0.5 to 2.3 eV, about as much as it lay above plain r²SCAN's."}, "notes": ["HSE06's band edges were sought on its k-mesh, at points where the ground state's bands lie at or near their edges, and where its own levels pointed to a narrower gap. So a place that symmetry doesn't fix is usually taken from those bands, and is only rough.", "Coordinates of k are in the reciprocal axes of the conventional cell."], "caution": "The crystal's structure or ground state is in some doubt; see the notes after the results.", "structure": {"cell": {"a": 5.793}, "sites": [["Sc", "4a", 0, 0, 0], ["Ni", "4c", 0.25, 0.25, 0.25], ["As", "4b", 0.5, 0.5, 0.5]], "relaxed_in": "r²SCAN", "starting_structure": "a calculated one from the Open Quantum Materials Database"}, "values": {"band_gap_eV": 0.71, "gap_type": "indirect", "valence_top_at": "Γ", "conduction_bottom_at": "X", "least_direct_gap_eV": 1.63, "least_direct_gap_at": "near k = (0.15, 0.05, 0)", "band_gap_with_spin_orbit_eV": 0.68}, "ground_state": {"method": "r²SCAN", "program": "dft", "energy_above_hull_meV_per_atom": 7, "band_gap_eV": 0.58, "magnetic_order": "none"}, "notes_on_the_results": {"notes": ["The gap with spin–orbit coupling is HSE06's, less the 0.03 eV that the coupling takes from the gap in r²SCAN on this structure.", "The remaining notes are on the crystal's structure and ground state.", "The crystal lies 7 meV per atom above another structure of this formula, one built by analogy with a form of ScNiP, in space group Pnma."]}, "run_times": {"this_property": ["HSE06 single point with band energies (3 atoms, 7×7×7 k-mesh, bands at 2 k-points): 21 s on 16 vCPUs (Intel Xeon).", "r²SCAN+SOC single point with band energies (3 atoms, 7×7×7 k-mesh, with a search for the band edges over many further k-points): 14 s on 4 vCPUs (Intel Xeon).", "Together these used 6.5 vCPU-minutes.", "Of these, the runs added for a study of the band edges with spin–orbit coupling (methods run: r²SCAN+SOC) used 56 vCPU-seconds.", "A calculation may also rest on runs that weren't added for it."]}}